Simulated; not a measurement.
{"material": "amorphous Ge₁₇Se₈₃", "family": "infrared chalcogenide glasses", "design": {"base": "Se", "second": "Ge", "second_percent": 17, "third": null, "third_percent": 0, "fourth": null, "fourth_percent": 0}, "nominal_atomic_percent": {"Ge": 17.0, "Se": 83.0}, "method": "One cell of this glass, which learned potentials quenched from the melt and DFT then relaxed. One cell's values scatter about the glass's. The melts were cooled under a load, which was chosen to bring six trial glasses near their measured densities. So fast a quench leaves more disorder than a real glass has, and the composition may really crystallise or unmix. VASP then calculated the cells in r²SCAN+rVV10 at one k-point, without spin. A cell counts as relaxed if no force is over 0.15 eV/Å. A learned potential proposes how the ions follow a strain or a field, and directions in which it slides are pinned. That can leave one cell's modulus a fifth too high. The moduli are Voigt's averages, an upper bound. Neighbours are counted within 0.4 Å of the sum of their covalent radii but not across four-membered rings, and their means are over the atoms. The mean bond length averages each kind of bond's median. The formation energy is from the elements' crystals and molecules, whose runs had their own cutoff and k-meshes, with no correction. The electrons' responses are plain r²SCAN's. The spectrum is of independent electrons on a finer mesh, with the empty bands raised by HSE06's shift. Tauc's line is fitted where α is 100,000 to 400,000 per cm. The index is at 1550 nm, from that spectrum alone. The index leaves out the defects' absorption, below the Tauc gap or under 0.25 eV in r²SCAN. A nearly gapless cell's index can be a fifth from the others'.", "check_against_measurements": {"summary": "Against measurements on chalcogenide films and glasses, this method's mean error, and its root-mean-square error in a change, were: density 3% low and 4% (32 cases, and 1 with no value); Young's modulus 14% low and 20% (32 cases); index 7% high and 11% (18 cases); dielectric constant κ 4% high and 24% (8 cases, and 2 with no value); Tauc gap 22% low and 29% (27 cases). Over amorphous materials of all sorts, they were 1% high and 2% for 50 bond lengths, and 1% high and 13% for 53 coordination numbers. Between like materials the Tauc gap did no better than predicting no change. There were too few cases to judge dielectric constant κ. No formation energy or thermal conductivity was compared.", "properties": {"density": {"bar": "met", "least_change_taken_as_resolved": "10%"}, "Young's modulus": {"bar": "missed, with an error in a change of 20%, against a bar of 13% and 44% for predicting no change", "least_change_taken_as_resolved": "22%"}, "refractive index": {"bar": "missed, with an error in a change of 11%, against a bar of 3.5% and 22% for predicting no change", "least_change_taken_as_resolved": "13%"}, "mean bond length": {"bar": "missed, with an error in a change of 2.7% among films, against a bar of 2% and 22% for predicting no change", "least_change_taken_as_resolved": "4%"}, "mean coordination number": {"bar": "missed, with an error in a change of 13% (15% among films), against a bar of 10% and 69% for predicting no change", "least_change_taken_as_resolved": "17%"}}, "failed": {"Tauc gap, between like materials": "an error in a change of 29%, against a bar of 9% and 24% for predicting no change"}}, "atoms_in_the_cell": {"Ge": 17, "Se": 83}, "density_g_per_cm3": 4.083, "youngs_modulus_gpa": 10.568, "mean_coordination": 2.34, "mean_bond_length_angstrom": 2.37, "formation_energy_ev_per_atom": -0.072, "static_dielectric_constant": 6.941, "refractive_index": 2.412, "tauc_gap_ev": 1.895, "bulk_modulus_gpa": 8.753, "shear_modulus_gpa": 4.068, "electronic_dielectric_constant": 5.751, "hse06_gap_between_levels_at_gamma_ev": 1.878, "failures": [], "structure_from_the_learned_potential": {"cubic_cell_side_angstrom": 14.687, "positions_angstrom": {"Ge": [[14.409, 3.541, 8.366], [9.578, 5.326, 2.294], [4.611, 5.41, 6.46], [4.246, 9.922, 10.891], [11.801, 13.356, 6.951], [13.493, 4.802, 5.401], [9.697, 5.061, 13.481], [9.892, 8.119, 10.388], [2.39, 5.866, 8.388], [14.23, 13.902, 4.282], [10.251, 2.232, 0.729], [7.662, 8.216, 2.427], [14.284, 6.903, 3.325], [0.146, 8.843, 0.521], [11.102, 10.778, 8.434], [11.18, 14.141, 2.611], [12.305, 2.842, 12.481]], "Se": [[0.486, 3.323, 6.143], [5.516, 12.4, 8.715], [9.725, 8.572, 3.58], [7.365, 5.991, 1.63], [1.888, 12.191, 9.218], [10.994, 11.288, 6.123], [7.859, 9.753, 0.635], [5.06, 2.633, 0.648], [11.483, 10.777, 12.348], [2.514, 12.047, 3.973], [5.624, 0.111, 12.655], [12.117, 12.119, 1.831], [0.489, 2.017, 10.033], [1.904, 6.835, 2.684], [2.31, 8.545, 10.742], [7.864, 6.445, 12.863], [1.241, 0.936, 13.548], [6.438, 12.033, 5.146], [4.388, 1.55, 11.291], [14.455, 6.933, 13.856], [14.056, 13.97, 6.636], [11.497, 0.791, 11.588], [12.622, 14.024, 13.053], [1.524, 10.824, 7.339], [6.536, 6.403, 7.421], [9.792, 3.053, 2.913], [9.983, 6.378, 4.373], [6.249, 12.184, 2.86], [8.162, 6.492, 10.526], [3.634, 6.668, 10.22], [3.415, 11.81, 12.112], [10.953, 6.095, 0.536], [1.89, 14.326, 4.018], [11.605, 7.277, 8.944], [0.063, 10.942, 14.123], [11.721, 12.905, 9.272], [8.402, 11.52, 2.077], [12.858, 9.261, 9.025], [2.833, 14.212, 0.028], [13.011, 0.886, 3.132], [4.692, 0.924, 5.713], [5.319, 4.391, 4.415], [5.793, 8.793, 12.279], [1.889, 6.221, 13.144], [3.589, 1.005, 1.65], [6.798, 9.661, 5.611], [3.403, 11.31, 6.006], [10.475, 0.486, 6.146], [3.761, 4.508, 1.162], [8.563, 3.057, 14.021], [3.756, 2.718, 4.301], [2.177, 14.455, 8.509], [0.154, 14.03, 12.26], [4.308, 8.924, 14.109], [9.851, 14.602, 0.694], [11.073, 4.671, 11.605], [2.872, 7.01, 6.361], [9.019, 9.961, 9.186], [6.916, 1.349, 5.949], [3.643, 3.889, 8.032], [13.101, 8.566, 2.142], [5.339, 10.024, 8.774], [13.562, 4.656, 3.047], [4.389, 11.257, 14.216], [13.771, 10.355, 12.062], [7.374, 2.658, 7.906], [10.439, 8.706, 12.649], [7.735, 13.092, 8.805], [4.298, 0.618, 9.118], [14.561, 3.385, 11.861], [13.737, 11.703, 3.489], [0.101, 5.805, 9.011], [7.877, 0.32, 11.981], [8.098, 4.686, 7.004], [13.895, 7.143, 5.637], [2.147, 8.997, 1.814], [8.282, 12.895, 11.094], [2.048, 4.178, 14.259], [12.499, 2.738, 0.141], [5.754, 8.564, 3.889], [11.431, 4.417, 6.578], [12.107, 2.95, 8.301], [9.495, 14.131, 4.315]]}}, "structure_relaxed_by_dft": {"cubic_cell_side_angstrom": 14.687, "positions_angstrom": {"Ge": [[14.386, 3.576, 8.391], [9.591, 5.339, 2.318], [4.695, 5.338, 6.403], [4.248, 9.94, 10.803], [11.785, 13.364, 7.017], [13.587, 4.786, 5.38], [9.578, 5.031, 13.521], [9.902, 8.167, 10.583], [2.424, 5.862, 8.29], [14.232, 13.895, 4.319], [10.227, 2.234, 0.797], [7.571, 8.205, 2.429], [14.344, 6.888, 3.266], [0.184, 8.879, 0.47], [11.106, 10.774, 8.496], [11.179, 14.126, 2.654], [12.212, 2.885, 12.49]], "Se": [[0.515, 3.26, 6.189], [5.494, 12.429, 8.645], [9.691, 8.662, 3.432], [7.333, 5.933, 1.719], [1.857, 12.086, 9.197], [10.889, 11.326, 6.19], [7.683, 9.683, 0.558], [4.994, 2.599, 0.649], [11.431, 10.878, 12.436], [2.549, 12.068, 3.914], [5.699, 0.046, 12.802], [12.174, 12.149, 1.83], [0.458, 2.142, 10.14], [1.957, 6.837, 2.59], [2.295, 8.582, 10.643], [7.758, 6.44, 12.94], [1.263, 0.913, 13.291], [6.513, 12.084, 5.033], [4.484, 1.474, 11.407], [14.541, 6.998, 13.743], [14.057, 13.905, 6.677], [11.46, 0.823, 11.58], [12.543, 14.085, 13.106], [1.505, 10.856, 7.222], [6.637, 6.329, 7.363], [9.829, 3.072, 2.992], [10.075, 6.522, 4.311], [6.301, 12.21, 2.744], [8.136, 6.556, 10.617], [3.678, 6.746, 10.081], [3.447, 11.85, 12.0], [10.925, 6.064, 0.508], [1.894, 14.33, 4.064], [11.687, 7.274, 9.272], [0.088, 10.998, 14.105], [11.754, 12.891, 9.35], [8.394, 11.521, 1.8], [12.889, 9.283, 9.068], [2.805, 14.244, 14.554], [12.977, 0.891, 3.21], [4.747, 0.803, 5.907], [5.37, 4.175, 4.415], [5.773, 8.802, 12.21], [1.951, 6.222, 13.039], [3.535, 0.939, 1.587], [6.872, 9.751, 5.551], [3.428, 11.304, 5.931], [10.513, 0.515, 6.15], [3.679, 4.449, 1.196], [8.477, 3.031, 14.136], [3.775, 2.528, 4.424], [2.077, 14.427, 8.746], [0.036, 13.916, 12.235], [4.256, 8.966, 14.021], [9.832, 14.595, 0.745], [10.863, 4.63, 11.59], [2.95, 6.943, 6.232], [9.039, 9.935, 9.269], [6.983, 1.272, 6.011], [3.694, 3.872, 8.017], [13.114, 8.512, 2.071], [5.332, 10.053, 8.667], [13.667, 4.621, 3.013], [4.354, 11.292, 14.147], [13.711, 10.397, 12.087], [7.484, 2.627, 7.905], [10.366, 8.814, 12.831], [7.721, 13.102, 8.829], [4.242, 0.577, 9.248], [14.412, 3.606, 11.832], [13.668, 11.694, 3.584], [0.133, 5.855, 8.954], [7.943, 0.19, 12.087], [8.182, 4.61, 6.865], [14.025, 7.125, 5.601], [2.164, 9.029, 1.792], [8.279, 12.786, 11.1], [2.023, 4.192, 14.192], [12.46, 2.754, 0.147], [5.7, 8.6, 3.952], [11.509, 4.598, 6.583], [12.064, 3.061, 8.28], [9.53, 14.046, 4.394]]}}, "run_times": ["melt and quench on a learned NEP in LAMMPS, and an anneal on PET-MAD-S 1.6, 6 runs (100 atoms): 714 to 1,225 s each on 4 vCPUs (AMD EPYC, Intel Xeon).", "r²SCAN+rVV10 relaxation in VASP, 6 runs (100 atoms): 388 to 1,290 s each on 16 vCPUs (AMD EPYC, Intel Xeon).", "r²SCAN response to a field in VASP, 4 runs (100 atoms): 1,010 to 2,191 s each on 16 vCPUs (AMD EPYC, Intel Xeon).", "r²SCAN+rVV10 force constants in VASP, 4 runs (100 atoms): 502 to 687 s each on 16 vCPUs (AMD EPYC, Intel Xeon).", "r²SCAN+rVV10 elastic constants in VASP, 6 runs (100 atoms): 728 to 1,919 s each on 16 vCPUs (AMD EPYC, Intel Xeon).", "HSE06 levels in VASP, 4 runs (100 atoms): 165 to 263 s each on 16 vCPUs (AMD EPYC, Intel Xeon).", "r²SCAN optical spectrum in VASP, 4 runs (100 atoms): 446 to 645 s each on 16 vCPUs (AMD EPYC, Intel Xeon)."]}